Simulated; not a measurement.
{"formula": "Cu3PSe4", "space_group": "Pmn2_1", "property": "point defect", "of": {"defect": "Li on Cu's site", "site": ["Cu", "2a", 0, 0.1539, 0]}, "method": {"name": "HSE06 supercell at one k-point, with the atoms held where r²SCAN left them after a search in PBEsol, and corrected for its size", "program": "VASP 6.6.1, with our DFT code for the band gap and the permittivities, and pydefect 0.10.1 for the correction", "known_error": "This sort of defect wasn't checked systematically, but donors' levels deeper than 0.1 eV were 0.3 eV from measured ones on average, and anion vacancies' 0.5 eV."}, "notes": ["An electron that might trap itself beside it wasn't sought. Only the nearest neighbours are listed, so longer bonds may be left out.", "The remaining notes are on the crystal's structure and ground state.", "r²SCAN puts Cu's and Ag's filled d levels too high, so such a compound's gap is typically 0.6 to 1.1 eV too narrow, and can close."], "caution": "Some of these results are doubtful; see the notes after them.", "structure": {"cell": {"a": 7.675, "b": 6.668, "c": 6.377}, "sites": [["Cu", "2a", 0, 0.1539, 0], ["Cu", "4b", 0.2465, 0.3242, 0.4897], ["P", "2a", 0, 0.8275, 0.4989], ["Se", "2a", 0, 0.1453, 0.623], ["Se", "2a", 0, 0.8214, 0.1423], ["Se", "4b", 0.2427, 0.6639, 0.6168]], "relaxed_in": "r²SCAN", "starting_structure": "a measured one from the Crystallography Open Database"}, "values": {"host_band_gap_eV": 1.06, "stable_charges": [0], "transition_levels": []}, "ground_state": {"method": "r²SCAN", "program": "our DFT code", "energy_above_hull_meV_per_atom": 0, "magnetic_order": "none"}, "notes_on_the_results": {"notes": ["Charges from +2 to −2 were calculated, in a supercell of 64 atoms whose images lie 12.0 Å apart. There, at one mean-value k-point, away from Γ, VASP relaxed 14 defect structures with PBEsol, and then, with r²SCAN, the best at each charge that the defect held. A relaxation stops, often at its first step in the second functional, once it is predicted to gain under 4 meV more in the first or 8 meV in the second, and that gain is counted. One that runs out of steps may have up to 50 meV left. The size correction (after Kumagai and Oba) uses a static permittivity of 12.3 to 13.1 by axis, from our DFT code's perturbation theory with r²SCAN. That functional gives this crystal a direct gap of only 0.34 eV, so the permittivity is a rough one, from a coarse k-mesh that avoids the points of high symmetry. Of two sites it is on the one that is lowest at a charge of 0, by 0.13 eV in PBEsol. Its other charges were started only there, and on another site its levels may differ.", "VASP then ran HSE06 on two of the defect's structures and on the perfect cell, with the atoms held. Those are the states that were stable in r²SCAN or might become so, and the hybrid hasn't tested any other charge. The valence-band top is the perfect cell's highest level, moved by r²SCAN's step from its k-point to the true top, and the gap of 1.1 eV is HSE06's by our DFT code.", "The defect is neutral at every Fermi level, with no level found in the gap. No positive state was found to be stable in the gap. No negative state was found to be stable in the gap (though the crossing (0/−2) lies only 0.34 eV inside the conduction band).", "Counting from the valence-band top, the study from r²SCAN's energies, in the same gap, has no level in the gap.", "At a charge of 0, it has 4 Se at 2.48 to 2.54 Å, where Cu had 4 Se at 2.40 to 2.44 Å."]}, "run_times": {"this_property": ["Our DFT code, r²SCAN single point (16 atoms, 36 k-points): 10 s on 4 vCPUs (AMD EPYC).", "Our DFT code, HSE06 single point with band energies (16 atoms, 54 k-points, bands at 3 k-points): 4.8 min on 16 vCPUs (AMD EPYC).", "Our DFT code, r²SCAN single point with band energies (16 atoms, 64 k-points, bands at 4 k-points): 28 s on 4 vCPUs (AMD EPYC).", "Our DFT code, r²SCAN DFPT permittivity and Born charges with their ground state (16 atoms, 36 k-points): 5.7 min on 16 vCPUs (AMD EPYC).", "Our DFT code, r²SCAN DFPT Γ-point phonons with their ground state (16 atoms, 36 k-points): 51 min on 16 vCPUs (AMD EPYC).", "pydefect, finite-size charge corrections, 14 runs: 2 s each on 4 vCPUs, summing to 28 s.", "Its runs, timed or not, include those on the perfect crystal, and the semilocal search for the defect's structures."]}}